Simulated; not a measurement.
{"formula": "Cu3MgFe4O12", "space_group": "Im-3", "property": "magnetic ordering temperature, exchange couplings and magnons", "method": {"name": "r²SCAN linear response, with a classical Monte Carlo", "program": "The DFT code and UppASD 6.0.2"}, "notes": ["These values belong to the calculated collinear order, which may well not be the real one, and another order would have others.", "The spins are turned slightly, with all the electrons free to relax, and the energy is mapped on E = −Σ J e·e over pairs of unit vectors, so a positive J favours parallel spins.", "The response leaves out the U with which the crystal was relaxed.", "The model leaves out anisotropy, which can hold a collinear order against a small gain.", "The Curie–Weiss temperature is much rougher than an ordering temperature, and can have the wrong sign where couplings compete.", "A coupling's neighbours are the number of such pairs that an atom of its first site has, on average.", "The remaining notes are on the crystal's structure and ground state.", "r²SCAN+U can choose the wrong magnetic order, or give one to a crystal that really has none."], "caution": "Some of these results are doubtful; see the notes after them.", "structure": {"cell": {"a": 7.309}, "sites": [["Cu", "6b", 0, 0.5, 0.5], ["Mg", "2a", 0, 0, 0], ["Fe", "8c", 0.25, 0.25, 0.25], ["O", "24g", 0, 0.168, 0.3096]], "relaxed_in": "r²SCAN+U (U = 3 eV on Cu and 2.5 eV on Fe)", "starting_structure": "a calculated one from the Alexandria database"}, "values": {"curie_temperature_K": null, "mean_field_temperature_K": null, "curie_weiss_temperature_K": -248, "model_keeps_the_order": false, "magnon_bandwidth_meV": null, "mean_spins_with_what_they_induce_μB": {"Fe": 4.27}, "chief_couplings": [{"pair": "Fe–Fe", "distance_Å": 3.65, "neighbours": 3, "spins": "opposed", "J_meV": -26.9}, {"pair": "Fe–Fe", "distance_Å": 3.65, "neighbours": 3, "spins": "parallel", "J_meV": 16.5}, {"pair": "Fe–Fe", "distance_Å": 5.17, "neighbours": 12, "spins": "half opposed", "J_meV": {"from": -0.6, "to": 1.8}}, {"pair": "Fe–Fe", "distance_Å": 6.33, "neighbours": 8, "spins": "parallel", "J_meV": {"from": -1.1, "to": 0.4}}, {"pair": "Fe–Fe", "distance_Å": 7.31, "neighbours": 3, "spins": "parallel", "J_meV": -7.8}, {"pair": "Fe–Fe", "distance_Å": 7.31, "neighbours": 1.5, "spins": "parallel", "J_meV": -4.3}, {"pair": "Fe–Fe", "distance_Å": 7.31, "neighbours": 1.5, "spins": "parallel", "J_meV": -0.1}, {"pair": "Fe–Fe", "distance_Å": 8.17, "neighbours": 24, "spins": "half opposed", "J_meV": {"from": -0.6, "to": 0.6}}, {"pair": "Fe–Fe", "distance_Å": 8.95, "neighbours": 24, "spins": "half opposed", "J_meV": {"from": -0.8, "to": 0.2}}]}, "ground_state": {"method": "r²SCAN+U", "program": "dft", "energy_above_hull_meV_per_atom": 140, "magnetic_order": "ferrimagnetic"}, "notes_on_the_results": {"notes": ["An oxide or a halide without a gap is often a false metal, whose couplings can be far from the real crystal's.", "In this calculation it is a metal. The moment on O (0.16 μB) counts as induced, and not as a spin. Induced moments are by Hirshfeld's partitioning.", "All of one atom's couplings add up to: Fe +96.1 meV. In such a sum each counts as positive where it favours this order. The model fades them out between 12 and 24 Å, and each sum is of the faded ones, though the chief couplings are given whole. Pairs that the crystal's symmetry relates have different couplings in this order, which no Heisenberg model on a rigid lattice would give. One cause may be that the order strains the cell, so that the pairs' lengths differ from those listed by up to 0.03 Å. The couplings are therefore averaged, and then add up to: Fe −36.0 meV. In the model, parallel spins lie 14 meV per spin above this order, with the structure held.", "Cooled in UppASD, the model ends in another collinear order, 36 meV per spin below this order. In that state the Fe–Fe pairs at 3.65 Å that are opposed in this order have a mean cosine of 0.00, and the Fe–Fe pairs at 7.31 Å that are parallel in this order have a mean cosine of −1.00. That is for the averaged couplings. With those that were calculated, a small turn lowers this order's energy.", "In a classical Monte Carlo (UppASD) the cooled state orders at 86 K, against 139 K in mean field. Since that state isn't the collinear order that was calculated, neither of its temperatures is given as a value. Couplings from small turns may not hold so far from the calculated order, so they suggest only that turning some spins would lower it. In a ferrimagnet the Curie–Weiss temperature describes only the susceptibility far above the transition, and says little about the transition itself.", "The response is on a k-mesh of 512 points, with a smearing of 0.1 eV.", "A metal's distant couplings converge slowly. In our test on 142 metals of up to 16 atoms, by the force theorem, a k-mesh 1.5 times as fine, with the couplings faded out by 36 Å, changed the mean-field temperature by a median 1%. It changed those stiffnesses and magnon speeds that we would give as values by a median 3%, and one in ten by over 14%, and it reversed the order's stability against small turns in 9 of the metals.", "The remaining notes are on the crystal's structure and ground state.", "In its magnetic order, a distortion strains the crystal by up to 0.4% and shifts atoms by up to 0.03 Å, which is averaged out in the structure that is given.", "The crystal comes out as a metal with its U, which suits insulators: a U favours moments, and an order of charges or orbitals that would open a gap can be missed."]}, "run_times": {"this_property": ["r²SCAN single point (20 atoms, 80 k-points, spin-polarised, light settings): 36 s on 4 vCPUs (Intel Xeon).", "r²SCAN single point with exchange couplings (20 atoms, 8×8×8 k-mesh, spin-polarised): 15 min on 8 vCPUs (Intel Xeon).", "UppASD, classical Heisenberg Monte Carlo temperature scan with the model's ground state (4 spins and 2,412 couplings per cell, supercells of some thousands of spins): 8.6 min on 4 vCPUs (AMD EPYC).", "Together these used 2.6 vCPU-hours."]}}